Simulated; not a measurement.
{"formula": "Mg3RhAu2In3", "space_group": "P-62m", "property": "Mössbauer parameters", "of": {"nucleus": "197Au"}, "method": {"name": "r²SCAN", "program": "dft", "known_error": "Those of linear gold(I) were 11 to 38% too small, and those of square-planar gold(III) up to 1.9 mm/s off, most of all where the measured one is near zero."}, "notes": ["Spin–orbit coupling is left out, which can move the gradients at and beside Au and In. In our tests it moved some heavy elements' by next to nothing, and Bi's in Bi₂Se₃ by over half.", "The line was fitted to shifts from −1.47 to +2.45 mm/s, so one outside that range may be further off."], "structure": {"cell": {"a": 7.69, "c": 3.395}, "sites": [["Mg", "3f", 0.3836, 0, 0], ["Rh", "1a", 0, 0, 0], ["Au", "2d", "1/3", "2/3", 0.5], ["In", "3g", 0.7264, 0, 0.5]], "relaxed_in": "r²SCAN", "starting_structure": "a calculated one from the Alexandria database"}, "values": {"sites": {"Au": {"isomer_shift_mm_per_s": null, "quadrupole_splitting_mm_per_s": 2.07, "Vzz_1e21_V_per_m2": 19.5, "asymmetry": 0, "Vzz_axis": "along c"}}}, "ground_state": {"method": "r²SCAN", "program": "dft", "energy_above_hull_meV_per_atom": 10, "magnetic_order": "none"}, "notes_on_the_results": {"notes": ["The parameters are for atoms at rest. Velocities are for the γ ray of 77.3 keV. The splitting has the sign of eQVzz, for the ground level's tabulated quadrupole moment Q of +547 mb (Stone, IAEA, INDC(NDS)-0833, 2021).", "At Au the isomer shift comes out as +4.59 mm/s.", "By Löwdin's projections in the DFT code, Au's d orbitals hold 9.74 electrons, and dxy + dx²−y² − (dxz + dyz)/2 − dz² is −0.06, with z along the axis of Vzz. These counts move charge from anions to cations, so they compare only between sites with like neighbours, and to about 0.03 electron. A positive imbalance makes Vzz more positive, but uneven p orbitals, which aren't counted, often outweigh it.", "The isomer shift is against a source in Pt, from the density at the nucleus by a straight line that is fitted to the measured shifts of 12 sites. It misses those by nearly a fifth of their range, so the shift isn't given as a value."]}, "run_times": {"this_property": ["r²SCAN single point with electric field gradients (9 atoms, 2,904 k-points): 82 s on 4 vCPUs (Intel Xeon).", "r²SCAN single point with electric field gradients on a coarser k-mesh as a check (9 atoms, 1,539 k-points): 85 s on 4 vCPUs (Intel Xeon).", "r²SCAN single point (9 atoms, 735 k-points): 35 s on 4 vCPUs (AMD EPYC).", "Together these used 13 vCPU-minutes."]}}